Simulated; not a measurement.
{"formula": "Nb2CrMn3", "space_group": "R-3m", "property": "magnetocrystalline anisotropy and orbital moments", "method": {"name": "r²SCAN with spin–orbit coupling, in the projected form, by second variation, summed by tetrahedra, without the spins' canting", "program": "dft", "known_error": "On 20 ferromagnetic metals in our tests, given their measured structures and orders, it had the measured easy direction for 16 and the anisotropy constant within a factor of two for 10, but another order can reverse its sign. r²SCAN has no unique form for spins that can tilt. On 60 random magnets with small cells, in the DFT code but with smearing, older PAW data and coarser k-meshes, the spin–orbit part in its multicollinear form, which we trust less, differed from the projected form's by a median of 21%, and had the other sign for 6."}, "notes": ["In the calculated order, spins are opposed in all of the Cr–Mn pairs at 2.43 Å and in none of the Mn–Mn pairs at 2.51 Å. The real crystal's pattern can be another.", "The anisotropy field is 2K/M, the magnetic hardness is √(K/μ₀M²), and the bound on the energy product is for a coercivity as large as that field.", "The anisotropy is for 0 K, and includes the dipolar energy. We haven't tested the orbital moments against measurements.", "The remaining notes are on the crystal's structure and ground state.", "r²SCAN can give a metal moments that are too large, or that the real one lacks, and can choose the wrong order."], "values": {"anisotropy_constant_MJ_per_m3": 0.98, "anisotropy_energy_meV_per_magnetic_atom": 0.13, "easy_axis": "c", "direction_is_clear_of_the_k_point_error": true, "anisotropy_field_T": 3.8, "magnetic_hardness_parameter": 1.74, "bound_on_the_energy_product_kJ_per_m3": 81, "spin_magnetisation_T": 0.64, "orbital_moments_μB": {"spins along c": {"Nb": 0.003, "Cr": -0.02, "Mn": 0.005}, "spins along a": {"Nb": 0.004, "Cr": -0.015, "Mn": 0.003}}}, "structure": {"cell": {"a": 5.013, "c": 11.71}, "sites": [["Nb", "6c", 0, 0, 0.3747], ["Cr", "3a", 0, 0, 0], ["Mn", "9d", 0.5, 0, 0.5]], "relaxed_in": "r²SCAN", "starting_structure": "a calculated one from the Alexandria database"}, "ground_state": {"method": "r²SCAN", "program": "dft", "energy_above_hull_meV_per_atom": null, "magnetic_order": "ferrimagnetic"}, "notes_on_the_results": {"notes": ["Spin–orbit coupling is added to the collinear state by second variation. In r²SCAN the spin moments within atomic spheres are Nb −0.29, Cr −1.83, Mn 2.46 μB. The magnetic atoms are taken to be those of Cr and Mn.", "The easy axis is c. Spins at right angles to it, along a, cost 0.129 meV per magnetic atom more, so K = 0.98 MJ/m³, to within about 0.05 from the k-points and how they are summed.", "In meV per magnetic atom, the energy along a less that along c is made of +0.191 from spin–orbit coupling in second variation with smearing, +0.014 from removing the smearing and −0.075 from the dipolar fields between the atoms (without a sample's shape). Half the change in each element's spin–orbit energy is Nb +0.147, Cr −0.004, Mn +0.051. That splits what two elements cause together equally between them, and would add up to the first part if second order were exact.", "Orbital moments are means over a site's atoms, projected on orthogonalised (Löwdin) atomic orbitals, in second variation, and positive where parallel to the atom's spin.", "The dipolar part is summed over the spin density of the run without spin–orbit coupling. It leaves out each atom's field on itself, taking an atom to be all the points that lie nearest to it. With touching spheres as the atoms, it would be −0.076 meV per magnetic atom, in place of −0.075.", "In its projected form, r²SCAN sees the spin density only along the direction that is being tested, so a tilt of the spins away from that direction has no exchange field. Symmetry lets the spins cant when they lie along some of these directions. The projected form leaves out the energy of that canting, which can exceed the whole anisotropy, and reverse its sign.", "The finest k-mesh has 4,096 points. The directions' energies are summed on it by tetrahedra, which have no smearing but converge more slowly with the k-mesh. The density, the spin and orbital moments and the elements' shares have a Gaussian smearing of 0.1 eV. The PAW data and the cutoff, of 528 eV, are the defaults of the DFT code.", "The remaining notes are on the crystal's structure and ground state.", "The energy above the hull isn't given."]}, "run_times": {"this_property": ["r²SCAN single point (6 atoms, 8×8×8 k-mesh, spin-polarised): 11 s on 4 vCPUs (Intel Xeon).", "NumPy and SciPy, dipolar sum over the spin density: 2 s on 4 vCPUs (Intel Xeon).", "r²SCAN single point with force-theorem magnetic anisotropy, continued from the converged state (6 atoms, 8×8×8 k-mesh, 16×16×16 k-mesh for the non-self-consistent bands, spin-polarised): 95 s on 4 vCPUs (Intel Xeon).", "Together these used 7.2 vCPU-minutes."]}}